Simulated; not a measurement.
{"formula": "MnGeAs2", "space_group": "I-42d", "property": "cell", "units": {"volume": "Å³ per atom", "a": "Å", "c": "Å"}, "notes": ["A calculated cell leaves out zero-point and thermal expansion, unless its method names them.", "The starting structure is a calculated one from the Alexandria database, with 8 atoms in the primitive cell.", "The ground states with a U are in PBE+U (U = 3.9 eV on Mn).", "Each ground state has the lowest of a few collinear magnetic orders, which needn't be the real crystal's.", "A method without structure_from relaxed the crystal itself. Its time sums all of its runs on this crystal, with any search of magnetic orders. A method with structure_from starts from that ground state, whose runs its time leaves out, and so does one with relaxed_again_from, which then relaxes the crystal by its own method. Runs on elements and free atoms, which many crystals share, are mostly left out too. Machines differ, so like runs' times can differ severalfold. K-points are counted before symmetry."], "calculated": {"the local density approximation": [{"method": "LDA", "program": "our DFT code", "values": {"volume": 21.45, "a": 5.643, "c": 10.778}, "magnetic_order": "antiferromagnetic", "vCPU_hours": 0.83, "longest_run": "Our DFT code, LDA single point with band energies (8 atoms, 245 k-points, bands at 643 k-points, spin-polarised): 58 s on 16 vCPUs (AMD EPYC)"}], "GGAs": [{"method": "AM05", "program": "VASP 6.6.1", "values": {"volume": 22.56, "a": 5.743, "c": 10.946}, "magnetic_order": "antiferromagnetic"}, {"method": "BLYP", "program": "our DFT code", "values": {"volume": 25.08, "a": 5.917, "c": 11.463}, "magnetic_order": "antiferromagnetic", "vCPU_hours": 0.59, "longest_run": "Our DFT code, BLYP relaxation (8 atoms, 200 k-points, spin-polarised, 7 steps): 43 s on 4 vCPUs (AMD EPYC)"}, {"method": "PBE", "program": "VASP 6.6.1", "values": {"volume": 23.64, "a": 5.824, "c": 11.149}, "magnetic_order": "antiferromagnetic"}, {"method": "PBE", "program": "our DFT code", "values": {"volume": 23.62, "a": 5.823, "c": 11.146}, "magnetic_order": "antiferromagnetic", "vCPU_hours": 0.42, "longest_run": "Our DFT code, PBE relaxation (8 atoms, 200 k-points, spin-polarised, 5 steps): 31 s on 4 vCPUs (AMD EPYC)"}, {"method": "PBEsol", "program": "our DFT code", "values": {"volume": 22.4, "a": 5.73, "c": 10.916}, "magnetic_order": "antiferromagnetic", "vCPU_hours": 0.36, "longest_run": "Our DFT code, PBEsol relaxation (8 atoms, 200 k-points, spin-polarised, 7 steps): 41 s on 4 vCPUs (AMD EPYC)"}, {"method": "PBEsol", "program": "VASP 6.6.1", "values": {"volume": 22.43, "a": 5.734, "c": 10.916}, "magnetic_order": "antiferromagnetic"}, {"method": "revPBE", "program": "our DFT code", "values": {"volume": 24.28, "a": 5.875, "c": 11.256}, "magnetic_order": "antiferromagnetic", "vCPU_hours": 0.4, "longest_run": "Our DFT code, revPBE relaxation (8 atoms, 200 k-points, spin-polarised, 5 steps): 29 s on 4 vCPUs (AMD EPYC)"}, {"method": "RPBE", "program": "our DFT code", "values": {"volume": 24.53, "a": 5.893, "c": 11.3}, "magnetic_order": "antiferromagnetic", "vCPU_hours": 0.48, "longest_run": "Our DFT code, RPBE relaxation (8 atoms, 200 k-points, spin-polarised, 5 steps): 36 s on 4 vCPUs (AMD EPYC)"}], "GGAs with dispersion forces": [{"method": "BEEF-vdW", "program": "VASP 6.6.1", "values": {"volume": 24.42, "a": 5.886, "c": 11.279}, "magnetic_order": "antiferromagnetic"}, {"method": "optB86b-vdW", "program": "VASP 6.6.1", "values": {"volume": 23.03, "a": 5.78, "c": 11.029}, "magnetic_order": "antiferromagnetic"}, {"method": "optB88-vdW", "program": "VASP 6.6.1", "values": {"volume": 23.49, "a": 5.812, "c": 11.125}, "magnetic_order": "antiferromagnetic"}, {"method": "PBE+D3", "program": "our DFT code", "values": {"volume": 22.55, "a": 5.747, "c": 10.925}, "magnetic_order": "antiferromagnetic", "vCPU_hours": 0.46, "longest_run": "Our DFT code, PBE+D3 relaxation (8 atoms, 200 k-points, spin-polarised, 8 steps): 42 s on 4 vCPUs (AMD EPYC)"}, {"method": "rev-vdW-DF2", "program": "VASP 6.6.1", "values": {"volume": 23.17, "a": 5.788, "c": 11.062}, "magnetic_order": "antiferromagnetic"}, {"method": "revPBE+D3", "program": "our DFT code", "values": {"volume": 22.18, "a": 5.729, "c": 10.812}, "magnetic_order": "antiferromagnetic", "vCPU_hours": 0.56, "longest_run": "Our DFT code, revPBE+D3 relaxation (8 atoms, 200 k-points, spin-polarised, 6 steps): 33 s on 4 vCPUs (AMD EPYC)"}, {"method": "rVV10", "program": "VASP 6.6.1", "values": {"volume": 23.97, "a": 5.842, "c": 11.237}, "magnetic_order": "antiferromagnetic"}, {"method": "vdW-DF-cx", "program": "VASP 6.6.1", "values": {"volume": 22.7, "a": 5.761, "c": 10.946}, "magnetic_order": "antiferromagnetic"}, {"method": "vdW-DF2", "program": "VASP 6.6.1", "values": {"volume": 25.92, "a": 5.975, "c": 11.613}, "magnetic_order": "antiferromagnetic"}, {"method": "vdW-DF3-opt2", "program": "VASP 6.6.1", "values": {"volume": 23.05, "a": 5.779, "c": 11.045}, "magnetic_order": "antiferromagnetic"}], "meta-GGAs": [{"method": "LAK", "program": "VASP 6.6.1", "values": {"volume": 24.89, "a": 5.928, "c": 11.333}, "magnetic_order": "antiferromagnetic"}, {"method": "MS2", "program": "VASP 6.6.1", "values": {"volume": 22.88, "a": 5.776, "c": 10.972}, "magnetic_order": "antiferromagnetic"}, {"method": "revTPSS", "program": "VASP 6.6.1", "values": {"volume": 22.98, "a": 5.786, "c": 10.98}, "magnetic_order": "antiferromagnetic"}, {"method": "r²SCAN", "program": "our DFT code", "values": {"volume": 23.45, "a": 5.823, "c": 11.066}, "magnetic_order": "antiferromagnetic", "vCPU_hours": 0.52, "longest_run": "Our DFT code, r²SCAN single point with band energies (8 atoms, 200 k-points, bands at 5 k-points, spin-polarised): 37 s on 4 vCPUs (Intel Xeon)"}, {"method": "r²SCAN", "program": "VASP 6.6.1", "values": {"volume": 23.49, "a": 5.826, "c": 11.073}, "magnetic_order": "antiferromagnetic"}, {"method": "r²SCAN", "program": "ABINIT 10.8.3", "values": {"volume": 23.49, "a": 5.827, "c": 11.072}, "magnetic_order": "antiferromagnetic"}, {"method": "r²SCAN+D3", "program": "our DFT code", "values": {"volume": 23.03, "a": 5.792, "c": 10.986}, "magnetic_order": "antiferromagnetic", "vCPU_hours": 0.72, "longest_run": "Our DFT code, r²SCAN+D3 single point (8 atoms, 432 k-points, spin-polarised): 26 s on 4 vCPUs (AMD EPYC)"}, {"method": "r²SCAN+D4", "program": "our DFT code", "values": {"volume": 23.16, "a": 5.801, "c": 11.01}, "magnetic_order": "antiferromagnetic", "vCPU_hours": 0.57, "longest_run": "Our DFT code, r²SCAN+D4 single point (8 atoms, 432 k-points, spin-polarised): 23 s on 4 vCPUs (AMD EPYC)"}, {"method": "r²SCAN+rVV10", "program": "our DFT code", "values": {"volume": 23.15, "a": 5.802, "c": 11.003}, "magnetic_order": "antiferromagnetic", "vCPU_hours": 0.8, "longest_run": "Our DFT code, r²SCAN+rVV10 single point (16 atoms, 108 k-points, spin-polarised, light settings): 33 s on 16 vCPUs (Intel Xeon)"}, {"method": "SCAN", "program": "VASP 6.6.1", "values": {"volume": 23.25, "a": 5.797, "c": 11.069}, "magnetic_order": "antiferromagnetic"}], "functionals with a Hubbard U": [{"method": "PBE+U", "program": "our DFT code", "values": {"volume": 25.04, "a": 5.961, "c": 11.276}, "magnetic_order": "antiferromagnetic", "vCPU_hours": 0.35, "longest_run": "Our DFT code, PBE+U relaxation (8 atoms, 200 k-points, spin-polarised, 6 steps): 28 s on 4 vCPUs (AMD EPYC)"}], "hybrid functionals": [{"method": "B3LYP", "program": "our DFT code", "values": {"volume": 24.95, "a": 5.933, "c": 11.341}, "magnetic_order": "antiferromagnetic", "vCPU_hours": 2.6, "longest_run": "Our DFT code, B3LYP relaxation (8 atoms, 32 k-points, spin-polarised, 6 steps): 1.9 min on 16 vCPUs (AMD EPYC)"}, {"method": "HSE06", "program": "our DFT code", "values": {"volume": 23.98, "a": 5.878, "c": 11.104}, "magnetic_order": "antiferromagnetic", "vCPU_hours": 2.8, "longest_run": "Our DFT code, HSE06 relaxation (8 atoms, 32 k-points, spin-polarised, 4 steps): 2.9 min on 16 vCPUs (AMD EPYC)"}, {"method": "HSE06+D3", "program": "our DFT code", "values": {"volume": 22.86, "a": 5.795, "c": 10.893}, "magnetic_order": "antiferromagnetic", "vCPU_hours": 4.0, "longest_run": "Our DFT code, HSE06+D3 relaxation (8 atoms, 32 k-points, spin-polarised, 4 steps): 2.9 min on 16 vCPUs (AMD EPYC)"}, {"method": "HSEsol", "program": "our DFT code", "values": {"volume": 23.23, "a": 5.818, "c": 10.98}, "magnetic_order": "antiferromagnetic", "vCPU_hours": 4.7, "longest_run": "Our DFT code, HSEsol relaxation (8 atoms, 32 k-points, spin-polarised, 4 steps): 3.6 min on 16 vCPUs (AMD EPYC)"}, {"method": "PBE0", "program": "our DFT code", "values": {"volume": 23.91, "a": 5.876, "c": 11.077}, "magnetic_order": "antiferromagnetic", "vCPU_hours": 3.0, "longest_run": "Our DFT code, PBE0 relaxation (8 atoms, 32 k-points, spin-polarised, 5 steps): 2.0 min on 16 vCPUs (AMD EPYC)"}, {"method": "r²SCAN0", "program": "our DFT code", "values": {"volume": 23.72, "a": 5.868, "c": 11.022}, "magnetic_order": "antiferromagnetic", "vCPU_hours": 3.2, "longest_run": "Our DFT code, r²SCAN0 single point (8 atoms, 32 k-points, spin-polarised): 2.6 min on 16 vCPUs (AMD EPYC)"}, {"method": "r²SCANh", "program": "our DFT code", "values": {"volume": 23.6, "a": 5.845, "c": 11.055}, "magnetic_order": "antiferromagnetic", "vCPU_hours": 3.2, "longest_run": "Our DFT code, r²SCANh single point with band energies (8 atoms, 75 k-points, bands at 6 k-points, spin-polarised): 2.9 min on 16 vCPUs (Intel Xeon)"}]}, "without_a_value": [{"methods": ["r²SCAN-L in VASP"], "why": "Our set-up doesn't run it."}, {"methods": ["OFR2 in VASP"], "why": "It gave no result. The electrons did not reach self-consistency."}]}